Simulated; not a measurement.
{"formula": "C11H7AuIN", "space_group": "P-1", "property": "orbital make-up of the electronic states", "method": {"name": "r²SCAN+rVV10, with Löwdin's projections of the states", "program": "our DFT code", "known_error": "In our tests on 61 crystals, our DFT code and VASP agreed within 0.05 eV on a centre and 1 point on a share nine times in ten, but another choice of orbitals often changes a share by 10 to 60% of itself, and typically moves a centre by 0.1 eV, or by 0.3 for an early metal's d and 0.7 for a metal's p."}, "notes": ["Our DFT code projects the states on free atoms' orbitals, made orthogonal by Löwdin's method, and our own script averages over energy, so counts and shares are approximate.", "A shell's centre is the mean energy of the middle 80% of its filled states, over all its element's atoms, and its marks are the means around their 10% and 90% points. Its count includes its share of the bonds, so a formally empty shell has one too.", "What a shell has below the lowest energy that is counted, as in the 2s bands of N, O and F, is left out, so its count can be short.", "Energies are from the valence-band top, and states are counted down to −12 eV. A shell may have gaps between its marks, so its centre is a mean and needn't be a level. Weight in a distant band can pull a mark far out, and the centre too.", "The shares of the highest filled and the lowest empty state are means over any states that are degenerate with them. Those within 0.3 eV can differ, since a flatter band nearby can outweigh that state.", "The rest of the states lies in shells that aren't named, such as most elements' outer s, or in no orbital, as between the atoms. Most metals' empty p shells aren't projected on, so their neighbours' counts and shares take in part of that weight.", "These states are calculated without spin–orbit coupling, which would split Au 5d and I 5p.", "The remaining notes are on the crystal's structure and ground state.", "In a crystal of molecules, the gap in r²SCAN+rVV10 was typically 35 to 45% narrower than by G₀W₀ in our tests.", "With spin–orbit coupling a gap in r²SCAN+rVV10 is usually too narrow, so it needn't be nearer the real one than the gap without."], "values": {"filled_shells": {"N 2p": {"electrons_per_atom": 2.9, "centre_eV": -5.19, "lower_mark_eV": -7.7, "upper_mark_eV": -2.4}, "H 1s": {"electrons_per_atom": 0.7, "centre_eV": -5.86, "lower_mark_eV": -9.7, "upper_mark_eV": -3.1}, "Au 5d": {"electrons_per_atom": 9.6, "centre_eV": -2.8, "lower_mark_eV": -5.3, "upper_mark_eV": -1.6}, "C 2p": {"electrons_per_atom": 2.8, "centre_eV": -4.84, "lower_mark_eV": -9.1, "upper_mark_eV": -1.1}, "I 5p": {"electrons_per_atom": 5.5, "centre_eV": -1.24, "lower_mark_eV": -3.0, "upper_mark_eV": -0.2}}, "shares_within_0.3_eV_of_the_valence_band_top_percent": {"C 2p": 47, "I 5p": 41, "Au 5d": 8, "N 2p": 1, "the rest": 4}, "shares_within_0.3_eV_of_the_conduction_band_bottom_percent": {"C 2p": 86, "N 2p": 5, "Au 5d": 2, "I 5p": 1, "the rest": 6}, "shares_of_the_highest_filled_state_percent": {"I 5p": 71, "Au 5d": 12, "C 2p": 10, "N 2p": 1, "the rest": 6}, "shares_of_the_lowest_empty_state_percent": {"C 2p": 83, "N 2p": 6, "Au 5d": 2, "I 5p": 2, "the rest": 7}}, "structure": {"cell": {"a": 4.632, "b": 9.644, "c": 12.173, "alpha": 100.75, "beta": 89.73, "gamma": 98.79}, "sites": [["N", "2i", 0.1102, 0.2763, 0.3951], ["H", "2i", -0.0262, 0.4592, 0.6034], ["H", "2i", 0.0395, 0.3616, 0.9692], ["H", "2i", 0.0942, 0.1076, 0.9529], ["H", "2i", 0.2173, 0.9001, 0.7581], ["H", "2i", 0.3148, 0.5458, 0.1173], ["H", "2i", 0.3233, 0.3889, 0.7279], ["H", "2i", 0.4204, 0.035, 0.0854], ["Au", "2i", 0.4941, 0.1694, 0.5586], ["C", "2i", 0.0817, 0.6845, 0.6749], ["C", "2i", 0.1094, 0.5386, 0.6643], ["C", "2i", 0.1851, 0.3318, 0.0273], ["C", "2i", 0.2165, 0.1869, 0.0179], ["C", "2i", 0.2425, 0.7892, 0.753], ["C", "2i", 0.2598, 0.231, 0.4517], ["C", "2i", 0.3019, 0.5005, 0.734], ["C", "2i", 0.3375, 0.434, 0.1089], ["C", "2i", 0.3983, 0.1462, 0.0905], ["C", "2i", 0.4383, 0.7507, 0.8259], ["C", "2i", 0.469, 0.6039, 0.8165], ["I", "2i", 0.1856, 0.8722, 0.2837]], "relaxed_in": "r²SCAN+rVV10", "starting_structure": "a measured one from the Crystallography Open Database"}, "ground_state": {"method": "r²SCAN+rVV10", "program": "our DFT code", "energy_above_hull_meV_per_atom": 262, "magnetic_order": "none"}, "notes_on_the_results": {"notes": ["The remaining notes are on the crystal's structure and ground state.", "Its volume ends 6% smaller than in the measured structure from which it began. The calculation leaves out thermal and zero-point expansion."]}, "run_times": {"this_property": ["Our DFT code, r²SCAN+rVV10 single point with density of states (42 atoms, 54 k-points, 360-point k-mesh for the density of states): 2.3 min on 16 vCPUs (Intel Xeon)."]}}